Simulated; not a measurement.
{"formula": "MnNi9Si2", "space_group": "P4/mmm", "property": "magnetic ground state among collinear orders", "method": {"name": "r²SCAN", "program": "dft", "known_error": "On metals of V to Ni other than oxides and halides in our tests, it told rightly whether a magnet has a net moment or is an antiferromagnet in 82 of 96, made strong magnets' net moments 14% too large on average, and gave moments to 13 of 22 that have no magnetic order. Its competing phases and elements may have used any of our builds. Put on one zero, their energies agreed within 0.13 meV per atom in nine of ten, but about one magnetic run in fifty ended in another state."}, "notes": ["The moments are spins alone, and a site's is that within a sphere whose radius is about 0.4 of its atom's shortest bond.", "A label such as Ni1 counts that element's sites, in the structure's order.", "Moments that are too large can reverse the polarisation's sign, as they do in iron.", "In our tests r²SCAN made most magnetic metals' net moments too large, a few by over half. A weak moment can be several times too large, and even a large one may not be real."], "caution": "Some of these results are doubtful; see the notes after them.", "structure": {"cell": {"a": 3.5, "c": 10.458}, "sites": [["Mn", "1a", 0, 0, 0], ["Ni", "1c", 0.5, 0.5, 0], ["Ni", "2e", 0, 0.5, 0.5], ["Ni", "2h", 0.5, 0.5, 0.3373], ["Ni", "4i", 0, 0.5, 0.1729], ["Si", "2g", 0, 0, 0.3334]], "relaxed_in": "r²SCAN", "starting_structure": "a calculated one from the Alexandria database"}, "values": {"magnetic_order": "ferromagnetic", "kind_of_order_is_decided_in_this_method": true, "net_moment_μB_per_formula_unit": 6.77, "magnetisation_T": 0.62, "site_moments_μB": {"Mn": 3.57, "Ni1": 0.69, "Ni2": 0.2, "Ni3": 0.31, "Ni4": 0.49}, "spin_polarisation_at_fermi_level_percent": -50, "list_of_orders": [{"order": "parallel spins", "energy_meV_per_magnetic_atom": 0}, {"order": "spins opposed in none of the Mn–Mn pairs at 3.50 Å, none at 4.95 Å and half at 10.46 Å", "energy_meV_per_magnetic_atom": 10.3}, {"order": "spins opposed in none of the Mn–Mn pairs at 3.50 Å, none at 4.95 Å and all at 10.46 Å", "energy_meV_per_magnetic_atom": 23}, {"order": "spins opposed in half of the Mn–Mn pairs at 3.50 Å, half at 4.95 Å and all at 10.46 Å", "energy_meV_per_magnetic_atom": 156}, {"order": "spins opposed in all of the Mn–Mn pairs at 3.50 Å, none at 4.95 Å and all at 10.46 Å", "energy_meV_per_magnetic_atom": 162}]}, "ground_state": {"method": "r²SCAN", "program": "dft", "energy_above_hull_meV_per_atom": 17}, "notes_on_the_results": {"notes": ["By their coarse meshes of k-points, the list's energies can be several meV off.", "The polarisation is averaged over about 0.1 eV, and is negative since it favours the minority spin.", "This is the lowest state found from nine collinear starts. The list's distances and energies, per magnetic atom, are from rougher runs with fewer k-points, on the structure relaxed from parallel spins. With the full k-points, and relaxed only where that promised a gain, the best other state of short period (spins opposed in none of the pairs at 3.50 Å, none at 4.95 Å and all at 10.46 Å) lies 22 meV per magnetic atom higher. An order that turns over less often, as with two layers up and two down, or unevenly, as with one spin in four, lies closer to parallel spins, at +10.6 meV per magnetic atom with the full k-points, but isn't counted as the best other state. The list leaves out further states, from +163 up. The atoms that count as magnetic here are all of the Mn and 1/9 of the Ni."]}}